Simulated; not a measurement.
{"formula": "AuRuF6", "space_group": "C2/m", "property": "refractive index and optical absorption", "method": {"name": "r²SCAN+rVV10 by independent particles, moved to HSE06's gap, without excitons, local fields, phonons or spin–orbit coupling", "program": "dft", "known_error": "We have no test on magnets, and in our tests on 54 other crystals with direct gaps over 1.2 eV, it missed the refractive index measured below the gap by 3% on average."}, "notes": ["Spin–orbit coupling, which is left out, may change the gap and this spectrum.", "The onsets share the error of HSE06's gap. In our one test on a magnet of a 4d or 5d metal HSE06's gap was about 2 eV wider than the measured one, and in 44 magnetic insulators of 3d metals it missed by 0.7 eV on average.", "The remaining notes are on the crystal's structure and ground state.", "Without a U, the gap in r²SCAN+rVV10 of a compound with moments on an open d shell can be several times too narrow.", "With spin–orbit coupling a gap in r²SCAN+rVV10 is usually too narrow, so it needn't be nearer the real one than the gap without.", "The magnetic orders were compared without spin–orbit coupling, which is strong on Ru, and can change which is lowest.", "r²SCAN+rVV10 can choose the wrong magnetic order, or give one to a crystal that really has none."], "caution": "Some of these results are doubtful; see the notes after them.", "values": {"refractive_index_at_long_wavelengths": 2.45, "electronic_permittivity": 6.0, "refractive_index_at_589_nm": 2.41, "refractive_index_at_589_nm_by_polarisation": {"at 41° from c": 1.95, "along b": 2.22, "at 36° from a": 2.95}, "birefringence_at_long_wavelengths": 0.704, "birefringence_at_589_nm": 0.999, "abbe_number": null, "onset_of_direct_absorption_at_1_per_μm_eV": 1.28, "onset_above_band_gap_eV": 0.05, "onset_of_direct_absorption_at_10_per_μm_eV": 1.36, "direct_absorption_at_589_nm_per_μm": 4.0, "efficiency_of_an_ideal_solar_cell_0.5_μm_thick_by_direct_absorption_percent": 31.1}, "structure": {"cell": {"a": 5.824, "b": 7.724, "c": 4.793, "beta": 94.38}, "sites": [["Au", "2a", 0, 0, 0], ["Ru", "2d", 0, 0.5, 0.5], ["F", "4i", 0.2071, 0, 0.6509], ["F", "8j", 0.1121, 0.3322, 0.7558]], "relaxed_in": "r²SCAN+rVV10", "starting_structure": "a calculated one from the Alexandria database"}, "ground_state": {"method": "r²SCAN+rVV10", "program": "dft", "energy_above_hull_meV_per_atom": 57, "magnetic_order": "antiferromagnetic"}, "notes_on_the_results": {"notes": ["Every transition is moved up by 0.72 eV, which makes the least direct gap 1.28 eV, as in HSE06. The band gap in HSE06 is 1.23 eV, and without phonons nothing is absorbed between the two.", "The transition across r²SCAN+rVV10's least direct gap is weak: its Kane energy 2|p|²/m is 0.13 eV, as a mean over polarisations. No transition at that point up to 3.0 eV higher has a mean Kane energy of 1 eV. But absorption is strong just above that gap, so the transition across the least direct gap doesn't describe the edge.", "Some polarisation reaches 1 per μm at 1.28 eV, and at 1.39 eV all of them do, a spread of 0.10 eV. The first polarisation lies along a and the last nearly perpendicular to the ab plane, 84° apart.", "Up to 8 eV, the mean ε₂, smoothed by 0.1 eV, has 6 peaks, of which the lowest in energy and the most prominent are 7.8 at 1.5 eV, 5.4 at 2.4 eV, 2.8 at 3.8 eV and 4.9 at 4.8 eV.", "Light of 589 nm lies above the direct gap, so the index there is the real part of a complex one, which we haven't tested and which can change fast with the wavelength. The mean index doesn't rise from 656 nm to 486, where it is 1.63 and 1.27, so it has no Abbe number.", "Sunlight (AM1.5G) offers 38.5 mA/cm² above the band gap of 1.23 eV, of which a film 500 nm thick on a mirror, with no reflection at its front, absorbs 36.2 by direct transitions. With only the radiative loss of a perfect absorber with that gap, a film's efficiency would be 31.1%. That is as uncertain as the absorption near the edge.", "The shift exceeds the gap that it corrects, so the strength of the absorption near the edge is uncertain. Where that absorption is strong, the index is uncertain too, even at long wavelengths. In a magnet one shift for all transitions is crude, and those within an ion's own shell, which colour many such crystals, are missing. Local fields would lower the index and the absorption most for light polarised perpendicular to its chains. If p, d or f levels of Au form a band edge, spin–orbit coupling mixes them, which can brighten a weak or forbidden transition, though not one that parity forbids, and can shrink the spread between polarisations."]}, "run_times": {"this_property": ["HSE06 single point with band energies (16 atoms, 45 k-points, bands at 7 k-points, spin-polarised): 50 s on 16 vCPUs (AMD EPYC).", "r²SCAN+rVV10 single point with independent-particle optics (16 atoms, 180 k-points, 135 bands, k·p interpolation between the k-points, spin-polarised): 73 s on 16 vCPUs (AMD EPYC).", "r²SCAN+rVV10 single point with independent-particle optics (16 atoms, 180 k-points, 1 k-point for the optics, 31 empty bands, spin-polarised): 25 s on 16 vCPUs (AMD EPYC).", "Together these used 39 vCPU-minutes."]}}